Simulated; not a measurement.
{"material": "amorphous Zn₅₄Ge₃₀Sn₁₆ oxide", "nominal_atomic_percent": {"Ge": 12.2, "O": 59.35, "Sn": 6.5, "Zn": 21.95}, "how_its_cells_were_made": "The learned potential PET-MAD-S 1.6 cooled 6 melts of about 100 atoms (starting temperature 2800 to 3700 K) at 62 to 81 K/ps, with its pressure corrected to DFT's, to 45% of their starting temperature, and then to 300 K in a few ps. VASP, in r²SCAN+rVV10 without spin, then relaxed each glass's atoms and volume at 0 K. Springs kept the hot anions from pairing. So fast a quench leaves more disorder than a real glass has, and the composition may really crystallise or unmix.", "cell": "Number 4 of 6. One cell's values scatter about the glass's.", "atoms_in_the_cell": {"Ge": 13, "O": 60, "Sn": 6, "Zn": 22}, "structure": {"method": "A learned potential's quench, last relaxed in r²SCAN+rVV10 by our DFT code.", "cubic_cell_side_angstrom": 10.716, "positions_angstrom": {"Ge": [[7.33, 7.58, 1.51], [7.02, 1.52, 6.81], [8.71, 3.46, 0.6], [7.42, 2.89, 3.37], [9.34, 6.94, 3.89], [4.14, 10.33, 5.39], [9.4, 9.21, 9.43], [3.91, 3.13, 1.27], [4.98, 9.74, 0.28], [3.78, 10.5, 8.39], [4.59, 2.55, 4.34], [2.78, 5.34, 8.97], [2.16, 9.2, 1.51]], "O": [[2.41, 9.35, 8.57], [0.53, 3.67, 6.11], [9.87, 5.41, 7.8], [5.42, 6.81, 3.94], [8.4, 8.42, 8.19], [0.2, 8.44, 6.26], [7.93, 9.11, 2.31], [3.5, 1.17, 4.9], [4.86, 10.55, 6.98], [5.03, 5.75, 6.73], [1.57, 5.09, 10.2], [4.92, 9.24, 9.3], [8.56, 2.51, 7.08], [7.32, 1.25, 2.8], [2.45, 0.9, 7.54], [0.41, 2.28, 9.2], [7.5, 5.1, 6.07], [8.83, 2.99, 4.43], [6.87, 5.76, 8.91], [4.19, 6.13, 9.63], [0.26, 0.81, 6.09], [6.09, 0.38, 0.38], [10.44, 10.35, 8.48], [10.01, 2.4, 1.14], [1.93, 6.11, 5.26], [5.93, 3.8, 3.83], [10.71, 7.91, 3.43], [2.12, 7.68, 0.62], [10.41, 7.74, 9.6], [3.27, 3.68, 4.91], [8.25, 7.74, 5.07], [8.37, 6.49, 2.55], [2.69, 9.37, 5.69], [9.34, 4.89, 10.47], [4.13, 1.15, 9.44], [9.12, 10.42, 10.67], [0.96, 4.89, 2.41], [3.39, 10.22, 0.8], [10.04, 5.57, 4.78], [7.08, 0.57, 8.39], [7.73, 3.89, 1.96], [5.18, 3.33, 0.02], [5.93, 2.69, 7.78], [2.43, 2.57, 0.52], [8.05, 7.81, 10.63], [5.9, 8.12, 6.88], [2.99, 3.91, 8.0], [2.76, 8.66, 3.07], [2.09, 6.63, 7.98], [6.3, 6.15, 1.23], [1.0, 2.5, 3.73], [0.7, 10.16, 1.36], [3.76, 4.81, 1.81], [5.58, 8.54, 1.39], [9.4, 10.48, 4.01], [7.87, 2.53, 10.13], [4.35, 2.1, 2.61], [7.71, 10.67, 6.05], [6.08, 1.82, 5.25], [5.37, 9.77, 4.3]], "Sn": [[6.07, 1.83, 9.65], [1.18, 4.46, 4.31], [8.71, 6.47, 9.24], [6.46, 6.77, 5.59], [9.25, 4.17, 6.1], [1.22, 10.01, 7.05]], "Zn": [[10.06, 1.5, 7.75], [5.12, 7.2, 8.34], [6.28, 4.49, 7.51], [1.01, 2.98, 1.81], [10.19, 1.44, 4.28], [1.63, 7.82, 9.5], [10.64, 0.95, 10.65], [4.68, 8.38, 3.12], [6.87, 9.55, 7.59], [7.76, 0.1, 1.28], [5.73, 5.22, 10.44], [9.94, 9.48, 2.46], [3.37, 5.12, 6.21], [2.45, 2.3, 9.12], [0.53, 6.55, 6.8], [0.07, 4.18, 9.33], [5.44, 5.33, 2.71], [7.26, 10.49, 4.1], [1.9, 2.03, 5.82], [2.13, 5.86, 1.27], [9.28, 9.42, 5.68], [1.65, 8.0, 4.56]]}}, "density": {"method": "The volume that VASP's r²SCAN+rVV10 gave after the learned potential's quench.", "known_error": "It was 4% from the measured density (root mean square) in 45 oxide glasses and dense films.", "g_per_cm3": 5.47}, "thermal_conductivity": {"method": "Calculated by the harmonic theory of Allen and Feldman, in r²SCAN+rVV10 without spin, by our plane-wave PAW DFT code. That relaxed the cell's atoms again at its volume, to 0.003 eV/Å, and found its force constants by perturbation theory, at 500 eV and Γ. They were interpolated to 4×4×4 wavevectors, with the long-ranged forces of the Born charges. A mode's diffusivity sums its couplings to the others by the heat flux, and we gave that sum's delta function a Gaussian's standard deviation of 1 meV, which is four spacings of the lower half of the modes. The modes have Bose–Einstein statistics, and the structure is frozen at every temperature. Anharmonicity, the long free paths of sound waves, any electrons' heat and a film's interfaces are left out.", "known_error": "It usually reads low, and it failed its check on films. For about 55 bulk oxide glasses at room temperature, it gave a median 0.8 of the measured value, and 0.65 to 1.1 for eight in ten. About a quarter of those were measured as diffusivities, which we multiplied by our own heat capacities. For 19 oxide and nitride films the median was 0.8 too, but that range was 0.5 to 1.6, and it predicted the changes between one laboratory's films no better than assuming none. In–Zn and In–Ga–Zn oxides read 0.45 to 0.75, and no oxide of Hf or Zr could be checked. Other temperatures are nearly unchecked, and the cold values can be much lower still, as Si₃N₄'s was at 100 K.", "at_300_k_w_per_m_k": 0.76, "along_x_y_and_z_at_300_k_w_per_m_k": [0.774, 0.732, 0.773], "by_temperature_w_per_m_k": {"100 K": 0.452, "150 K": 0.582, "200 K": 0.664, "250 K": 0.72, "300 K": 0.76, "400 K": 0.808, "500 K": 0.835, "600 K": 0.852}}, "dielectric_response": {"method": "Perturbation theory in r²SCAN+rVV10 by our DFT code, on a shifted 2×2×2 mesh, with the ions' part from the harmonic modes at Γ. One soft mode can dominate that part in a cell.", "known_error": "These weren't themselves checked against measurements. In 356 oxide cells both constants were a median 2% above those of a method in VASP, whose static constant erred by about 25% against measured oxides. That one was 1.6 to 1.8 times too high for five of nine films with much La or Zr, and only 0.4 to 0.6 of the four highest measured constants, those of Nb₂O₅, SrTa₂O₆, LaLuO₃ and a bismuth borate.", "electronic_dielectric_constant": 3.77, "static_dielectric_constant": 12.0, "mean_born_charges_e": {"Ge": 3.48, "O": -1.95, "Sn": 3.97, "Zn": 2.19}}, "run_times": ["r²SCAN+rVV10 relaxation, perturbation theory with a field and Allen–Feldman sums in our DFT code (101 atoms): 610 s on 16 vCPUs (AMD EPYC)."]}